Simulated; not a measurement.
{"formula": "HgBeS2", "space_group": "I-42d", "property": "point defect", "of": {"defect": "Al on Be's site"}, "method": {"name": "r²SCAN supercell at one k-point, searched from several starting structures in PBEsol, corrected for its size, and set against HSE06's band edges", "program": "VASP 6.6.1, with our DFT code for the band edges and the permittivity, and pydefect 0.10.1 for the correction"}, "notes": ["Charges from +1 to −1 were calculated, in a supercell of 48 atoms whose images lie 10.1 Å apart. There, at one mean-value k-point, away from Γ, VASP relaxed nine defect structures with PBEsol, and then, with r²SCAN, the best at each charge that the defect held. A relaxation stops, often at its first step in the second functional, once it is predicted to gain under 4 meV more in the first or 8 meV in the second, and that gain is counted. One that runs out of steps may have up to 50 meV left. The size correction (after Kumagai and Oba) uses a static permittivity of 12.8 to 19.1 by axis.", "The remaining notes are on the crystal's structure and ground state.", "The gap in r²SCAN is typically 20 to 30% too narrow, by our tests."], "caution": "Some of these results are doubtful; see the notes after them.", "structure": {"cell": {"a": 5.481, "c": 10.228}, "sites": [["Hg", "4a", 0, 0, 0], ["Be", "4b", 0, 0, 0.5], ["S", "8d", 0.3182, 0.25, 0.125]], "relaxed_in": "r²SCAN", "starting_structure": "a calculated one from the Alexandria database"}, "values": {"host_band_gap_eV": 2.5, "stable_charges": [1, 0], "transition_levels": [{"charges": "+1/0", "above_valence_band_eV": 2.48, "below_conduction_band_eV": 0.02, "kind": "shallow donor"}], "formation_energy_with_fermi_level_at_valence_band_top_eV": {"+1": -1.41, "0": 1.07, "-1": 4.12}, "formation_energy_with_fermi_level_in_mid_gap_eV": -0.16, "growth_for_these_energies": {"favours_the_defect": "most", "chemical_potentials_from_elements_at_0_K_eV": {"Al": -2.5, "Be": -1.96}, "in_equilibrium_with": ["the phases into which the crystal would decompose, in its place", "elemental Hg", "solid BeS from the Materials Project", "solid HgS from the Materials Project", "solid HgAl₂S₄ from the Materials Project"]}}, "ground_state": {"method": "r²SCAN", "program": "our DFT code", "energy_above_hull_meV_per_atom": 45, "magnetic_order": "none"}, "notes_on_the_results": {"notes": ["Aligned by the mean electrostatic potential, HSE06's valence-band top lies 0.40 eV below r²SCAN's, and its conduction-band bottom 0.18 eV above r²SCAN's, whose gap is 1.91 eV with the supercell's settings. These values leave out spin–orbit coupling, which hardly changes the ground state's gap. Unless it is said below, a deep level stays put while those edges move, so its depth changes by that edge's shift.", "The level (+1/0) is shallow: no deeper state of its electron was found by a search that began in PBEsol, and a hydrogen-like model with a calculated band mass of 0.26 free-electron masses binds it by roughly 0.016 eV. No negative state was found to be stable in the gap (though the crossing (+1/−1) lies only 0.27 eV inside the conduction band).", "At a charge of +1, it has 4 S at 2.23 Å, where Be had 4 S at 2.12 Å.", "At a charge of −1 it or the atoms near it can rearrange, but the best such structure that was found misses being stable by 0.56 eV where it comes nearest: it has 4 S at 2.22 to 2.47 Å and 1 Hg at 2.61 Å, where Be had 4 S at 2.12 Å, and lies 0.4 Å off the site, and one S atom has moved 0.9 Å off its site.", "These energies put the crystal 45 meV per atom above its competing phases of other formulas, so it is taken as level with them, which narrows the chemical potentials' range or fixes them.", "With the Fermi level less than 1.41 eV above the valence-band top its energy is below zero, so it would form until it had pushed the Fermi level back.", "Only the nearest neighbours are listed, so longer bonds may be left out. HSE06 often makes so wide a gap too narrow, by a few tenths of an eV or, in the widest, by over 2 eV, so levels may lie further from one edge or both than is given, and one just inside the true gap may be missed. The edges' error also passes into the formation energies of charged states, and of those with a shallow or localised carrier."], "on_the_method": {"known_error": "Twenty donors' levels were 0.15 eV from measured ones on average, but the seven deeper than 0.1 eV were 0.4 off and the worst 1.4; formation energies were 0.5 eV off for Schottky and Frenkel pairs, nearly all in halides, and a like calculation of neutral oxygen vacancies was 0.8 eV off."}}, "run_times": {"this_property": ["Our DFT code, r²SCAN single point (8 atoms, 75 k-points): 5 s on 4 vCPUs (Intel Xeon).", "Our DFT code, HSE06 single point with band energies (8 atoms, 75 k-points, bands at 1 k-point): 31 s on 16 vCPUs (Intel Xeon).", "Our DFT code, r²SCAN single point with band energies (8 atoms, 147 k-points, bands at 4 k-points): 4 s on 4 vCPUs (AMD EPYC 9R45).", "Our DFT code, r²SCAN DFPT Γ-point phonons, permittivity and Born charges with their ground state (8 atoms, 5×5×5 k-mesh, further k-points of its own for the field's response): 23 s on 16 vCPUs (AMD EPYC).", "Our DFT code, r²SCAN DFPT Γ-point phonons with their ground state (8 atoms, 432 k-points): 28 s on 16 vCPUs (AMD EPYC).", "pydefect, finite-size charge corrections, 16 runs: 1 to 2 s each on 4 vCPUs, summing to 25 s.", "Its runs, timed or not, include those on the perfect crystal, and any on an element, but not those behind its hull of competing phases."]}}